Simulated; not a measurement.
{"formula": "Cs2SbAs", "space_group": "Imm2", "property": "refractive index and optical absorption", "method": {"name": "r²SCAN+rVV10 by independent particles, moved to HSE06's gap, without excitons, local fields, phonons or spin–orbit coupling", "program": "dft", "known_error": "In our tests on 54 crystals with direct gaps over 1.2 eV, it missed the refractive index measured below the gap by 3% on average, while Abbe numbers were about a quarter too high, and absorption near the edge was often only half the measured."}, "notes": ["Coordinates of k are in the reciprocal axes of the conventional cell."], "caution": "Some of these results are doubtful; see the notes after them.", "structure": {"cell": {"a": 4.096, "b": 11.044, "c": 7.182}, "sites": [["Cs", "4d", 0, 0.1969, 0], ["Sb", "2a", 0, 0, 0.466], ["As", "2b", 0, 0.5, 0.2095]], "relaxed_in": "r²SCAN+rVV10", "starting_structure": "a calculated one from the Alexandria database"}, "values": {"refractive_index_at_long_wavelengths": 2.74, "electronic_permittivity": 7.48, "refractive_index_at_589_nm": 2.81, "refractive_index_at_589_nm_by_polarisation": {"along a": 2.92, "along b": 2.52, "along c": 2.97}, "birefringence_at_long_wavelengths": 0.316, "birefringence_at_589_nm": 0.455, "abbe_number": null, "onset_of_direct_absorption_at_1_per_μm_eV": 0.74, "onset_above_band_gap_eV": 0.23, "onset_of_direct_absorption_at_10_per_μm_eV": 2.6, "direct_absorption_at_589_nm_per_μm": 2.3, "efficiency_of_an_ideal_solar_cell_0.5_μm_thick_by_direct_absorption_percent": 13.0}, "ground_state": {"method": "r²SCAN+rVV10", "program": "dft", "energy_above_hull_meV_per_atom": 58, "magnetic_order": "none"}, "notes_on_the_results": {"notes": ["Every transition is moved up by 0.41 eV, which makes the least direct gap 0.72 eV, as in HSE06. The band gap in HSE06 is 0.51 eV, and without phonons nothing is absorbed between the two.", "The transition across r²SCAN+rVV10's least direct gap, at a point near k = (0, 0, 0.37), is weak: its Kane energy 2|p|²/m is 0.18 eV, as a mean over polarisations (0.00 along a, 0.53 along b and 0.00 along c). The first transition at that point whose mean Kane energy is 1 eV or more lies 2.25 eV higher.", "Some polarisation reaches 1 per μm at 0.72 eV, and at 0.95 eV all of them do, a spread of 0.23 eV. By axis, it is first reached at 0.95 eV along a, 0.72 eV along b and 0.93 eV along c.", "Up to 8 eV, the mean ε₂, smoothed by 0.1 eV, has peaks of 2.4 at 1.1 eV, 9.7 at 3.4 eV and 8.7 at 5.2 eV.", "Light of 589 nm lies above the direct gap, so the index there is the real part of a complex one, which we haven't tested and which can change fast with the wavelength. The mean index rises by 0.3344 from 656 to 486 nm, for an Abbe number of 5.5, which doesn't count, since the crystal absorbs at or near those wavelengths.", "Sunlight (AM1.5G) offers 66.5 mA/cm² above the band gap of 0.51 eV, of which a film 500 nm thick on a mirror, with no reflection at its front, absorbs 57.2 by direct transitions. With only the radiative loss of a perfect absorber with that gap, a film's efficiency would be 13.0%. That is as uncertain as the absorption near the edge.", "The shift exceeds the gap that it corrects, so the strength of the absorption near the edge is uncertain. If p, d or f levels of Sb form a band edge, spin–orbit coupling mixes them, which can brighten a weak or forbidden transition, though not one that parity forbids, and can shrink the spread between polarisations.", "The onsets share the error of HSE06's gap. In our tests on 27 semiconductors to which it gave under 1 eV, HSE06 missed the measured gap by 0.2 eV on average.", "The remaining notes are on the crystal's structure and ground state.", "In r²SCAN+rVV10, a gap as narrow as this crystal's is often half the real one, or less."]}, "run_times": {"this_property": ["HSE06 single point with band energies, 2 runs (4 atoms, 128 k-points): 14 s (bands at 7 k-points) and 28 s (bands at 6 k-points) on 16 vCPUs.", "r²SCAN+rVV10 single point with independent-particle optics (4 atoms, 288 k-points, 144-point k-mesh for the optics, 52 bands, k·p interpolation between the k-points): 61 s on 4 vCPUs (Intel Xeon).", "r²SCAN+rVV10 single point with independent-particle optics (4 atoms, 288 k-points, 1 k-point for the optics, 7 empty bands): 37 s on 4 vCPUs (Intel Xeon).", "Together these used 18 vCPU-minutes."]}}